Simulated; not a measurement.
{"formula": "PuCoAl", "space_group": "Amm2", "property": "magnetic ground state among collinear orders", "method": {"name": "r²SCAN", "program": "dft", "known_error": "On compounds of Ce, Yb and the actinides in our tests, it told rightly whether a magnet has a net moment or is an antiferromagnet in 29 of 41, and gave moments to 30 of 43 that have no magnetic order."}, "notes": ["The moments are spins alone, and a site's is that within a sphere whose radius is about 0.4 of its atom's shortest bond.", "A label such as Pu1 counts that element's sites, in the structure's order.", "The values with spin–orbit coupling rest on a further run, with no atom moved and the spins started along c. All the others leave it out.", "r²SCAN puts the magnetic metals Cr, Fe and Co too low in energy beside many of their compounds, so one that has been made can seem unstable, most of all where that element is among its competing phases.", "A partly filled 5f shell has several states in r²SCAN, and a calculation can end in one that is up to 0.1 eV per atom above the lowest, with another gap and another ranking of the magnetic orders. In our tests, r²SCAN's volumes for metals with moments on plutonium ran from 6% too small to 10% too large. An order of the 5f electrons can distort a crystal far more here than it really does: in our tests it strained a cubic one by 3.5%.", "The moments on plutonium are the spins alone, without the orbital moment, which opposes the spin and is usually as large or larger. The real moments on plutonium, and their order, may be quite different, and in many such metals they vanish. With five 5f electrons plutonium's real moment is about 1 μB at most, and with six it is zero, so a larger spin here doesn't mean a larger real moment.", "DFT can miss strong correlation in the 5f bands of plutonium, so the real states at the Fermi level may be quite different.", "r²SCAN can give a metal moments that are too large, or that the real one lacks, and can choose the wrong order."], "caution": "Some of these results are doubtful; see the notes after them.", "values": {"magnetic_order": "antiferromagnetic", "kind_of_order_is_decided_in_this_method": true, "net_moment_μB_per_formula_unit": 0.0, "site_moments_μB": {"Pu1": [4.62, -4.62], "Pu2": [4.55, -4.55], "Co1": [0.61, -0.61], "Co2": [1.14, -1.14], "Al1": [0.04, -0.04]}, "with_spin_orbit": {"sizes_of_spin_moments_μB": {"Pu": 4.31, "Co": {"from": 0.57, "to": 1.07}}}, "without_it_on_the_same_k_points": {"sizes_of_spin_moments_μB": {"Pu": 4.57, "Co": {"from": 0.62, "to": 1.14}}}, "list_of_orders": [{"order": "parallel spins on Pu with Co opposed", "energy_meV_per_magnetic_atom": 0}, {"order": "the ground state's order (spins opposed in 2/3 of the Pu–Pu pairs at 3.53 Å, none at 3.89 Å and none at 5.10 Å)", "energy_meV_per_magnetic_atom": 21}, {"order": "spins opposed in 2/3 of the Pu–Pu pairs at 3.53 Å, all at 3.89 Å and none at 5.10 Å", "energy_meV_per_magnetic_atom": 32}, {"order": "spins opposed in 2/3 of the Pu–Pu pairs at 3.53 Å, all at 3.89 Å and 2/3 at 5.10 Å", "energy_meV_per_magnetic_atom": 34}]}, "structure": {"cell": {"a": 3.98, "b": 11.695, "c": 6.759}, "sites": [["Pu", "2a", 0, 0, 0], ["Pu", "4d", 0, 0.2067, 0.3452], ["Co", "2a", 0, 0, 0.5636], ["Co", "4e", 0.5, 0.1564, 0.0666], ["Al", "2b", 0.5, 0, 0.3393], ["Al", "4e", 0.5, 0.1167, 0.6823]], "relaxed_in": "r²SCAN", "starting_structure": "a calculated one from the Materials Project"}, "ground_state": {"method": "r²SCAN", "program": "dft", "energy_above_hull_meV_per_atom": 94}, "notes_on_the_results": {"notes": ["By their coarse meshes of k-points, the list's energies can be several meV off.", "The crystal's relaxation began in space group P-62m with 9 atoms in the primitive cell, and didn't keep that symmetry.", "Another structure of this formula, one built by analogy with a form of CeCoAl, in space group C2/m, lies 9 meV per atom below the crystal.", "Spins are opposed in all of the Co2–Pu1 pairs at 2.74 Å and in all of the Co2–Pu2 pairs at 2.80 Å.", "This is the lowest state found from nine collinear starts. The list's distances and energies, per Pu or Co atom, are from rougher runs with fewer k-points, on the structure relaxed from parallel spins. With the two compared states relaxed and with the full k-points, this state lies 5.8 meV per Pu or Co atom below the state whose large Pu spins are parallel. The list leaves out further states, from +42 up.", "This order ends lower than in the list, after a relaxation that strains the crystal by up to 2.4% and shifts atoms by up to 0.12 Å."]}}